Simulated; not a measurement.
{"formula": "AuSbSe", "space_group": "Pmn2_1", "property": "electric field gradients and quadrupole couplings", "method": {"name": "r²SCAN+rVV10", "program": "dft", "known_error": "These runs use's own PAW data, which differ from the ground state's."}, "notes": ["The gradients are for atoms at rest. Vzz is the tensor's principal value of largest size. A coupling is the size of eQVzz/h, for the isotope's tabulated quadrupole moment Q (Stone, IAEA, INDC(NDS)-0833, 2021).", "Spin–orbit coupling is left out, which can move the gradients at and beside Au and Sb. In our tests it moved some heavy elements' by next to nothing, and Bi's in Bi₂Se₃ by over half."], "caution": "Some of these results are doubtful; see the notes after them.", "structure": {"cell": {"a": 3.953, "b": 5.018, "c": 7.748}, "sites": [["Au", "2a", 0, 0.2385, 0], ["Sb", "2a", 0, 0.0562, 0.3669], ["Se", "2a", 0, 0.4461, 0.5883]], "relaxed_in": "r²SCAN+rVV10", "starting_structure": "a calculated one from the Alexandria database"}, "values": {"sites": {"Au": {"Vzz_1e21_V_per_m2": 16.4, "asymmetry": 0.07, "Vzz_axis": "at 86° to its shortest bond (to Se)", "isotope": "197Au", "quadrupole_coupling_size_MHz": 216, "highest_NQR_line_MHz": 108}, "Sb": {"Vzz_1e21_V_per_m2": 21.6, "asymmetry": 0.0, "isotope": "121Sb", "quadrupole_coupling_size_MHz": 284, "highest_NQR_line_MHz": 85.2}, "Se": {"Vzz_1e21_V_per_m2": 16.3, "asymmetry": 0.2}}}, "ground_state": {"method": "r²SCAN+rVV10", "program": "dft", "energy_above_hull_meV_per_atom": 57, "magnetic_order": "none"}, "notes_on_the_results": {"notes": ["Among the atoms of Au, Vzz lies along 2 different directions.", "By Löwdin's projections in the DFT code, Au's d orbitals hold 9.58 electrons, and dxy + dx²−y² − (dxz + dyz)/2 − dz² is −0.18, with z along the axis of Vzz. These counts move charge from anions to cations, so they compare only between sites with like neighbours, and to about 0.03 electron. A positive imbalance makes Vzz more positive, but uneven p orbitals, which aren't counted, often outweigh it.", "The gradient at Au is less sure than the known error says. Those of linear gold(I) were 11 to 38% too small, and those of square-planar gold(III) up to 1.9 mm/s off, most of all where the measured one is near zero.", "At Sb and Se, a coarser mesh of k-points may change the gradient by up to a quarter, or by 0.04 × 10²¹ V/m² where it is small.", "The remaining notes are on the crystal's structure and ground state.", "Another structure of this formula, one built by analogy with a form of AuSbTe, in space group C2/c, lies 56 meV per atom below the crystal."]}, "run_times": {"this_property": ["r²SCAN+rVV10 single point with electric field gradients (6 atoms, 2,520 k-points): 92 s on 4 vCPUs (Intel Xeon).", "r²SCAN+rVV10 single point with electric field gradients on a coarser k-mesh as a check (6 atoms, 1,188 k-points): 1.9 min on 4 vCPUs (Intel Xeon).", "r²SCAN+rVV10 single point (6 atoms, 600 k-points): 45 s on 4 vCPUs (AMD EPYC).", "Together these used 17 vCPU-minutes."]}}